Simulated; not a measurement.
{"material": "Ta₂Co on GaN(0001)", "family": "contacts to nitride semiconductors", "design": {"semiconductor": "GaN", "face": "(0001)", "contact": "Ta2Co"}, "name": "Ta₂Co on GaN(0001)", "semiconductor": "GaN", "semiconductor_face": "(0001)", "contact": "Ta2Co", "contact_structure": "relaxed from COD 1524529", "contact_space_group": "I4/mcm", "spin": "none, so any magnetic order is left out", "terminating_element": null, "segregated_element": null, "method": "Periodic cells of alternating semiconductor and contact, each with two interfaces and its own orientation of the contact, which takes the strain. The learned potential PET-MAD chose each cell's endings and arrangement. Our DFT code then relaxed all but the semiconductor's middle in r²SCAN (PAW, 480 eV). A barrier joins r²SCAN's Fermi level to the bulk's HSE06 band edges through the electrostatic potential in that middle, with spin–orbit coupling in the valence edge. It is the named face's, and the interface energy is the mean of that face's and the opposite one's. The interface energy is against the bulk semiconductor and the strained contact, whose strain energy is the learned potential's, at the chemical potentials given, which are in the middle of any range that is left free, and against the pure element for any added atoms. That with no reservoir has each cell at the potentials that favour it least, of those that the two crystals allow. A relaxation has settled once its forces are under 0.12 eV/Å and the next step promises under 0.03 eV, or once they are under 0.35 eV/Å and two steps have gained under 0.03 eV.", "check_against_measurements": {"summary": "This method failed its comparison with measurements on such contacts. Against published electron barriers of 13 contacts on GaN and AlN, it was 1.16 eV off (root mean square), though studies of n-type and p-type layers differ by more than that among themselves. Within one study, the difference between two contacts was 1.00 eV off, which is worse than the 0.42 eV of predicting none. AlGaN₂, BN, most compounds and interface energies are unchecked. That comparison came before the search was made to favour stoichiometric faces, and a rerun of most of its cases was still worse than predicting none. The calculated gaps of GaN and AlN are 3.15 and 5.61 eV, against a measured 3.43 (Liu et al., MRS Proceedings) and 6.02 (Physical Review B 82, 075208, 2010). So these values are this method's, and aren't known to be a real contact's.", "properties": {}}, "notes": ["with one cell, the barrier is that of the arrangement found, and another search could give a different one", "on this polar face the barrier is rough, as the potential's slope in the semiconductor's middle is followed in a straight line to the face", "every interface is clean and at 0 K; the search lets the outer 3 to 4 Å of each crystal mix, which for a reactive metal can take up most or all of the contact, as that may be only 11 Å thick", "the search is short and can miss the lowest arrangement, and the barriers have no image lowering or band bending", "the k-mesh is shifted to leave out the zone's centre, so states at a band's very edge aren't sampled; a negative barrier means that the Fermi level lies in the band, and its size is rough", "VASP supplied the band edges' small steps from the k-mesh to the true extrema, and the spin–orbit shift", "in choosing the cells, any more or less N than a stoichiometric face has was priced at whichever end of the semiconductor's range of chemical potentials favours it least", "the search could add or remove outer atoms, so the element that meets the contact needn't be the one that usually ends this face"], "caution": "Some of these results are doubtful; see the notes after them.", "electron_barrier_eV": 0.4, "hole_barrier_eV": 2.75, "hse06_band_gap_eV": 3.15, "interface_energy_J_per_m2": 0.87, "interface_energy_with_no_reservoir_J_per_m2": 1.61, "values_are": "means over the cells", "cells_without_a_result": 0, "barrier_standard_error_eV": 0.27, "barrier_standard_error_is": "from the 0.27 eV by which such a contact's cells usually scatter", "chemical_potentials_against_the_elements_eV": {"Ga": -0.65, "N": -0.65, "Ta": -0.14, "Co": -0.28}, "cells": [{"contact_face": "(110)", "contact_strains_percent": [-1.9, -1.9], "area_angstrom2": 61.6, "formula": "Co18Ga57N64Ta44", "electron_barrier_eV": 0.4, "hole_barrier_eV": 2.75, "interface_energy_J_per_m2": 0.87, "rough_electron_barrier_at_the_opposite_face_eV": 0.8, "k_mesh": [4, 4, 1], "largest_force_eV_per_angstrom": 0.068, "relaxation_settled": true, "thickest_mixed_layer_angstrom": 1.5, "contact_atoms": 62, "contact_atoms_over_3.6_angstrom_from_the_semiconductors": 33, "structure_from_the_learned_potential": {"lattice_angstrom": [[-1.594, 8.284, 0.0], [-6.377, -5.523, 0.0], [2.175, 1.722, 37.632]], "species": ["Ta", "Ta", "Ta", "Co", "Co", "Co", "Co", "Co", "Co", "Ta", "Ta", "Ta", "N", "Ta", "Ta", "Ta", "Ta", "Ta", "Ta", "Ga", "N", "N", "N", "N", "N", "N", "Ga", "N", "Ga", "Ga", "Ga", "Ga", "Ga", "Ga", "N", "N", "N", "N", "N", "N", "N", "Ga", "Ga", "Ga", "Ga", "Ga", "Ga", "Ga", "N", "N", "N", "N", "N", "N", "N", "Ga", "Ga", "Ga", "Ga", "Ga", "Ga", "Ga", "N", "N", "N", "N", "N", "N", "N", "Ga", "Ga", "Ga", "Ga", "Ga", "Ga", "Ga", "N", "N", "N", "N", "N", "N", "N", "Ga", "Ga", "Ga", "Ga", "Ga", "Ga", "Ga", "N", "N", "N", "N", "N", "N", "N", "Ga", "Ga", "Ga", "Ga", "Ga", "Ga", "Ga", "N", "N", "N", "N", "N", "N", "N", "Ga", "Ga", "Ga", "Ga", "Ga", "Ga", "Ga", "Ga", "N", "N", "N", "Ga", "Ga", "N", "Ga", "N", "N", "N", "Ga", "Ga", "Ga", "Ta", "N", "N", "N", "Ta", "N", "N", "N", "Ta", "Ta", "Ta", "Ta", "Ta", "Ta", "N", "Ta", "Ta", "Ta", "Co", "Co", "Co", "Co", "Co", "Co", "Ta", "Ta", "Ta", "Ta", "Ta", "Ta", "Ta", "Ta", "Ta", "Ta", "Ta", "Ta", "Co", "Co", "Co", "Co", "Co", "Co", "Ta", "Ta", "Ta", "Ta", "Ta", "Ta", "Ta", "Ta", "Ta"], "cartesian_positions_angstrom": [[-3.887, 5.884, -16.015], [-5.423, 1.27, -15.93], [-0.765, 2.095, -15.897], [-6.32, -1.105, -15.121], [-4.662, 3.631, -15.08], [-2.319, 4.056, -15.079], [-3.969, -0.566, -15.088], [-7.03, 3.087, -15.077], [-1.547, -0.198, -14.964], [-4.699, -2.868, -14.547], [-1.398, 6.289, -14.408], [-3.113, 1.796, -14.279], [-2.873, 7.071, -13.197], [-3.524, 5.061, -12.95], [-0.181, 0.564, -12.883], [-1.198, 3.2, -12.848], [-5.332, 2.713, -12.84], [-5.797, -0.088, -12.806], [-3.094, -0.532, -12.724], [-4.771, -2.781, -12.118], [-1.548, 2.796, -10.812], [-3.218, 5.462, -10.806], [-4.818, 2.772, -10.799], [-0.025, 0.045, -10.768], [-6.331, 0.003, -10.766], [-3.178, -0.031, -10.721], [-3.177, 1.86, -10.205], [-4.771, -2.767, -10.27], [-1.584, 4.635, -10.11], [-6.419, 1.856, -10.096], [-1.558, -0.974, -10.087], [-4.73, 4.554, -9.955], [-6.429, -3.695, -9.95], [-4.774, -0.874, -9.928], [-3.182, 1.848, -8.21], [-1.584, 4.613, -8.156], [-6.385, 1.847, -8.148], [-1.585, -0.939, -8.142], [-4.75, 4.577, -8.04], [-6.411, -3.692, -8.037], [-4.777, -0.884, -8.024], [-3.158, 0.026, -7.47], [-4.779, -2.764, -7.448], [-4.771, 2.729, -7.464], [-1.623, 2.777, -7.464], [-6.389, 0.017, -7.445], [-1.598, 8.27, -7.444], [-3.169, 5.521, -7.441], [-4.78, -2.762, -5.504], [-6.383, 0.003, -5.509], [-3.173, 0.009, -5.524], [-4.781, 2.746, -5.52], [0.002, -0.006, -5.508], [-1.606, 2.77, -5.521], [-3.182, 5.526, -5.507], [-6.38, -3.678, -4.869], [-1.594, 4.604, -4.856], [-4.775, -0.916, -4.872], [-6.376, 1.84, -4.857], [-1.592, -0.919, -4.858], [-3.186, 1.841, -4.858], [-4.781, 4.596, -4.868], [-6.377, -3.682, -2.917], [-1.594, 4.602, -2.917], [-4.783, -0.92, -2.917], [-6.377, 1.841, -2.917], [-1.594, -0.92, -2.917], [-3.188, 1.841, -2.917], [-4.783, 4.602, -2.917], [-4.783, -2.761, -2.277], [-6.377, 0.0, -2.277], [-3.188, 0.0, -2.277], [-4.783, 2.761, -2.277], [0.0, 0.0, -2.277], [-1.594, 2.761, -2.277], [-3.188, 5.522, -2.277], [-4.783, -2.761, -0.32], [-6.377, 0.0, -0.32], [-3.188, 0.0, -0.32], [-4.783, 2.761, -0.32], [0.0, 0.0, -0.32], [-1.594, 2.761, -0.32], [-3.188, 5.522, -0.32], [-6.377, -3.682, 0.32], [-1.594, 4.602, 0.32], [-4.783, -0.92, 0.32], [-6.377, 1.841, 0.32], [-1.594, -0.92, 0.32], [-3.188, 1.841, 0.32], [-4.783, 4.602, 0.32], [-6.377, -3.682, 2.277], [-1.594, 4.602, 2.277], [-4.783, -0.92, 2.277], [-6.377, 1.841, 2.277], [-1.594, -0.92, 2.277], [-3.188, 1.841, 2.277], [-4.783, 4.602, 2.277], [-4.783, -2.761, 2.917], [-6.377, 0.0, 2.917], [-3.188, 0.0, 2.917], [-4.783, 2.761, 2.917], [0.0, 0.0, 2.917], [-1.594, 2.761, 2.917], [-3.188, 5.522, 2.917], [-4.771, -2.757, 4.907], [-6.373, -0.006, 4.913], [-3.199, -0.01, 4.907], [-4.767, 2.753, 4.872], [-0.017, -0.007, 4.874], [-1.612, 2.772, 4.872], [-3.183, 5.536, 4.88], [-6.398, -3.681, 5.437], [-1.61, 4.604, 5.502], [-4.781, -0.918, 5.534], [-6.374, 1.861, 5.466], [-1.604, -0.919, 5.531], [-3.18, 1.827, 5.522], [-4.752, 4.586, 5.474], [-6.354, -5.415, 8.123], [-6.417, -3.658, 7.368], [-1.639, 4.626, 7.485], [-4.732, 4.554, 7.44], [-3.228, 5.523, 8.136], [-6.471, 0.098, 8.012], [-3.145, 1.819, 7.489], [-4.772, -2.9, 7.935], [-6.358, 1.9, 7.414], [-1.626, -0.917, 7.524], [-4.83, -0.943, 7.662], [-1.57, 2.794, 8.119], [-4.747, 2.712, 8.112], [-3.14, 0.033, 8.314], [-1.809, 7.064, 10.325], [-4.75, -3.138, 9.863], [-1.445, 2.823, 10.059], [-6.561, 0.259, 10.031], [-4.95, -1.109, 10.173], [-4.57, 2.614, 10.038], [-3.2, 5.531, 10.269], [-1.282, 0.329, 11.481], [-4.747, 4.4, 11.01], [-2.917, 1.685, 10.963], [-6.283, -3.748, 11.086], [-1.423, 4.495, 11.435], [-5.717, 1.557, 11.6], [-2.551, -1.241, 11.763], [-4.198, 0.055, 11.68], [-1.69, 7.559, 13.124], [-5.056, -1.611, 13.012], [-3.362, 3.096, 13.298], [-4.902, 4.934, 13.564], [-4.108, 0.687, 13.51], [-1.686, 1.163, 13.37], [-5.569, -3.966, 13.492], [-2.528, 5.304, 13.648], [-6.543, 0.195, 13.721], [-5.717, 2.505, 14.605], [-0.891, 3.358, 14.542], [-2.532, -1.159, 14.636], [-3.579, 4.332, 15.955], [-0.363, 0.649, 15.866], [-5.15, -0.266, 15.892], [-4.65, -2.984, 15.895], [-3.024, 1.613, 15.884], [-1.451, 6.211, 15.934], [-5.69, 2.513, 17.352], [-2.524, -1.164, 17.352], [-0.905, 3.414, 17.322], [-4.908, 4.809, 18.125], [-1.71, 1.137, 18.105], [-6.491, 0.202, 18.115], [-5.697, -3.932, 18.113], [-4.106, 0.67, 18.112], [-2.504, 5.267, 18.116], [-4.916, -1.645, 18.917], [-3.295, 2.972, 18.902], [-1.71, 7.584, 18.878], [-5.95, 3.864, 20.346], [-2.778, 0.18, 20.283], [-1.166, 4.781, 20.323], [-0.638, 2.081, 20.35], [-5.438, 1.149, 20.322], [-3.837, 5.764, 20.297]]}, "structure_relaxed_in_r2scan": {"lattice_angstrom": [[-1.594, 8.284, 0.0], [-6.377, -5.523, 0.0], [2.243, 1.743, 37.709]], "species": ["Ta", "Ta", "Ta", "Co", "Co", "Co", "Co", "Co", "Co", "Ta", "Ta", "Ta", "N", "Ta", "Ta", "Ta", "Ta", "Ta", "Ta", "Ga", "N", "N", "N", "N", "N", "N", "Ga", "N", "Ga", "Ga", "Ga", "Ga", "Ga", "Ga", "N", "N", "N", "N", "N", "N", "N", "Ga", "Ga", "Ga", "Ga", "Ga", "Ga", "Ga", "N", "N", "N", "N", "N", "N", "N", "Ga", "Ga", "Ga", "Ga", "Ga", "Ga", "Ga", "N", "N", "N", "N", "N", "N", "N", "Ga", "Ga", "Ga", "Ga", "Ga", "Ga", "Ga", "N", "N", "N", "N", "N", "N", "N", "Ga", "Ga", "Ga", "Ga", "Ga", "Ga", "Ga", "N", "N", "N", "N", "N", "N", "N", "Ga", "Ga", "Ga", "Ga", "Ga", "Ga", "Ga", "N", "N", "N", "N", "N", "N", "N", "Ga", "Ga", "Ga", "Ga", "Ga", "Ga", "Ga", "Ga", "N", "N", "N", "Ga", "Ga", "N", "Ga", "N", "N", "N", "Ga", "Ga", "Ga", "Ta", "N", "N", "N", "Ta", "N", "N", "N", "Ta", "Ta", "Ta", "Ta", "Ta", "Ta", "N", "Ta", "Ta", "Ta", "Co", "Co", "Co", "Co", "Co", "Co", "Ta", "Ta", "Ta", "Ta", "Ta", "Ta", "Ta", "Ta", "Ta", "Ta", "Ta", "Ta", "Co", "Co", "Co", "Co", "Co", "Co", "Ta", "Ta", "Ta", "Ta", "Ta", "Ta", "Ta", "Ta", "Ta"], "cartesian_positions_angstrom": [[-3.912, 5.954, -16.064], [-5.469, 1.31, -15.941], [-0.784, 2.111, -15.968], [-6.35, -1.091, -15.181], [-4.699, 3.707, -15.148], [-2.345, 4.104, -15.15], [-3.98, -0.545, -15.115], [-7.063, 3.115, -15.125], [-1.561, -0.126, -14.952], [-4.748, -2.847, -14.576], [-1.456, 6.288, -14.448], [-3.139, 1.886, -14.37], [-2.921, 7.105, -13.197], [-3.583, 5.07, -13.003], [-0.1, 0.49, -12.827], [-1.161, 3.172, -12.922], [-5.324, 2.718, -12.845], [-5.88, -0.159, -12.763], [-3.143, -0.448, -12.759], [-4.724, -2.744, -12.13], [-1.537, 2.794, -10.817], [-3.222, 5.451, -10.796], [-4.818, 2.771, -10.789], [-0.024, 0.042, -10.732], [-6.337, 0.002, -10.727], [-3.178, -0.023, -10.711], [-3.166, 1.868, -10.215], [-4.764, -2.766, -10.266], [-1.595, 4.619, -10.126], [-6.408, 1.856, -10.089], [-1.574, -0.986, -10.105], [-4.729, 4.554, -9.96], [-6.425, -3.678, -9.959], [-4.764, -0.874, -9.936], [-3.18, 1.847, -8.188], [-1.584, 4.607, -8.14], [-6.38, 1.844, -8.127], [-1.586, -0.942, -8.134], [-4.751, 4.574, -8.025], [-6.407, -3.692, -8.028], [-4.774, -0.889, -8.013], [-3.156, 0.024, -7.475], [-4.776, -2.767, -7.461], [-4.766, 2.727, -7.464], [-1.62, 2.774, -7.466], [-6.388, 0.01, -7.452], [-1.6, 8.268, -7.455], [-3.167, 5.517, -7.449], [-4.78, -2.764, -5.502], [-6.382, 0.001, -5.502], [-3.172, 0.007, -5.516], [-4.779, 2.745, -5.509], [0.003, -0.007, -5.505], [-1.603, 2.768, -5.51], [-3.181, 5.524, -5.5], [-6.379, -3.68, -4.878], [-1.593, 4.602, -4.863], [-4.775, -0.918, -4.881], [-6.376, 1.838, -4.865], [-1.59, -0.921, -4.866], [-3.185, 1.839, -4.864], [-4.78, 4.595, -4.878], [-6.377, -3.682, -2.917], [-1.594, 4.602, -2.917], [-4.783, -0.92, -2.917], [-6.377, 1.841, -2.917], [-1.594, -0.92, -2.917], [-3.188, 1.841, -2.917], [-4.783, 4.602, -2.917], [-4.783, -2.761, -2.277], [-6.377, 0.0, -2.277], [-3.188, 0.0, -2.277], [-4.783, 2.761, -2.277], [0.0, 0.0, -2.277], [-1.594, 2.761, -2.277], [-3.188, 5.522, -2.277], [-4.783, -2.761, -0.32], [-6.377, 0.0, -0.32], [-3.188, 0.0, -0.32], [-4.783, 2.761, -0.32], [0.0, 0.0, -0.32], [-1.594, 2.761, -0.32], [-3.188, 5.522, -0.32], [-6.377, -3.682, 0.32], [-1.594, 4.602, 0.32], [-4.783, -0.92, 0.32], [-6.377, 1.841, 0.32], [-1.594, -0.92, 0.32], [-3.188, 1.841, 0.32], [-4.783, 4.602, 0.32], [-6.377, -3.682, 2.277], [-1.594, 4.602, 2.277], [-4.783, -0.92, 2.277], [-6.377, 1.841, 2.277], [-1.594, -0.92, 2.277], [-3.188, 1.841, 2.277], [-4.783, 4.602, 2.277], [-4.783, -2.761, 2.917], [-6.377, 0.0, 2.917], [-3.188, 0.0, 2.917], [-4.783, 2.761, 2.917], [0.0, 0.0, 2.917], [-1.594, 2.761, 2.917], [-3.188, 5.522, 2.917], [-4.777, -2.767, 4.889], [-6.381, -0.015, 4.892], [-3.202, -0.02, 4.89], [-4.777, 2.745, 4.861], [-0.019, -0.02, 4.861], [-1.614, 2.763, 4.859], [-3.188, 5.522, 4.871], [-6.403, -3.697, 5.448], [-1.613, 4.595, 5.512], [-4.79, -0.926, 5.547], [-6.381, 1.846, 5.484], [-1.61, -0.932, 5.545], [-3.188, 1.818, 5.522], [-4.761, 4.577, 5.486], [-6.36, -5.445, 8.157], [-6.427, -3.689, 7.364], [-1.643, 4.605, 7.485], [-4.751, 4.539, 7.444], [-3.236, 5.505, 8.153], [-6.471, 0.068, 8.054], [-3.161, 1.812, 7.462], [-4.798, -2.902, 7.938], [-6.368, 1.868, 7.42], [-1.628, -0.944, 7.508], [-4.842, -0.956, 7.592], [-1.585, 2.761, 8.109], [-4.757, 2.691, 8.113], [-3.159, 0.018, 8.313], [-1.864, 7.06, 10.39], [-4.789, -3.095, 9.857], [-1.484, 2.774, 10.046], [-6.593, 0.192, 10.103], [-4.917, -1.106, 10.248], [-4.575, 2.59, 10.044], [-3.206, 5.47, 10.311], [-1.273, 0.313, 11.486], [-4.799, 4.353, 11.015], [-2.944, 1.687, 10.995], [-6.289, -3.712, 11.135], [-1.428, 4.384, 11.458], [-5.741, 1.526, 11.637], [-2.558, -1.309, 11.855], [-4.166, 0.059, 11.708], [-1.714, 7.611, 13.172], [-5.014, -1.576, 13.07], [-3.386, 3.203, 13.305], [-4.851, 5.009, 13.69], [-4.061, 0.75, 13.535], [-1.637, 1.335, 13.353], [-5.527, -3.93, 13.507], [-2.48, 5.382, 13.729], [-6.498, 0.246, 13.72], [-5.694, 2.533, 14.628], [-0.893, 3.415, 14.582], [-2.502, -1.055, 14.688], [-3.519, 4.4, 16.0], [-0.326, 0.72, 15.911], [-5.128, -0.204, 15.915], [-4.598, -2.91, 15.923], [-2.989, 1.703, 15.895], [-1.415, 6.311, 15.969], [-5.651, 2.579, 17.386], [-2.48, -1.077, 17.397], [-0.865, 3.498, 17.383], [-4.863, 4.875, 18.158], [-1.668, 1.22, 18.154], [-6.454, 0.272, 18.154], [-5.658, -3.847, 18.154], [-4.068, 0.752, 18.152], [-2.46, 5.334, 18.166], [-4.867, -1.569, 18.937], [-3.251, 3.041, 18.951], [-1.672, 7.676, 18.904], [-5.912, 3.93, 20.387], [-2.744, 0.243, 20.331], [-1.138, 4.852, 20.371], [-0.608, 2.161, 20.414], [-5.396, 1.245, 20.356], [-3.799, 5.847, 20.322]]}}], "notes_on_the_results": {"notes": ["in cell 1 one or more of the contact's atoms have at least four N neighbours, as in their nitride, which the mixed layer's thickness can miss; the barrier is that of this reacted interface", "in cell 1 the two interfaces together hold much more N than the semiconductor's formula gives, as the search could add and remove atoms; a real contact with less N to draw on could have another barrier", "the search could add or remove atoms at the chemical potentials given, as if from a reservoir, and the interface energy includes what that gained; had the two crystals been their only source, with pure elements left over, the same cells would give 1.61 J/m², or less if those elements reacted in turn"]}, "run_times": ["structure search with the learned potential PET-MAD (183 atoms): 1,186 s on 16 vCPUs (AMD EPYC).", "r²SCAN relaxation in our DFT code (183 atoms): 363 s on 16 vCPUs (AMD EPYC).", "r²SCAN single point in our DFT code (183 atoms): 2,082 s on 16 vCPUs (AMD EPYC)."]}